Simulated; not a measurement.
{"formula": "CrSiS3", "space_group": "R-3", "property": "band gap and magnetic moments under pressure", "method": {"name": "r²SCAN+rVV10, from cells of slightly less and more volume with the shape and atoms relaxed, at 0 K", "program": "dft", "known_error": "In our tests of r²SCAN on nine mostly stiff crystals without moments, the gap's dE/d ln V was on average 1.0 eV from the measured one and its dE/dP 7 meV per GPa, though a soft crystal's error per GPa can be many times that, and those tests say nothing of a magnet's slopes."}, "notes": ["Its molecules, chains or layers are only weakly bound to one another, so the modulus, and any slope per GPa, is rough.", "The remaining notes are on the crystal's structure and ground state.", "Without a U, the gap in r²SCAN+rVV10 of a compound with moments on an open d shell can be several times too narrow.", "r²SCAN+rVV10 can choose the wrong magnetic order, or give one to a crystal that really has none."], "caution": "Some of these results are doubtful; see the notes after them.", "values": {"gap_slope_with_pressure_meV_per_GPa": 7.4, "gap_slope_with_log_volume_eV": -0.24, "least_direct_gap_slope_with_log_volume_eV": -0.11, "log_moment_slope_with_log_volume": 0.16, "hydrostatic_bulk_modulus_GPa": 32.0}, "structure": {"cell": {"a": 5.894, "c": 18.845}, "sites": [["Cr", "6c", 0, 0, 0.1663], ["Si", "6c", 0, 0, 0.4414], ["S", "18f", 0.0014, 0.356, 0.4179]], "relaxed_in": "r²SCAN+rVV10", "starting_structure": "a guess, made by putting other elements into another crystal's structure, and relaxing or resizing it with learned potentials"}, "ground_state": {"method": "r²SCAN+rVV10", "program": "dft", "energy_above_hull_meV_per_atom": 25, "band_gap_eV": 1.74, "magnetic_order": "antiferromagnetic"}, "notes_on_the_results": {"notes": ["With 2% less and more volume (steps of 0.02 in ln V), and the shape and atoms relaxed, in the same magnetic order, the pressure changes by +0.71 and −0.57 GPa, which is a bulk modulus of 32.0 GPa. Each 1% of volume changes a by 0.11% and c by 0.79%.", "The r²SCAN+rVV10 gap changes by +5 meV when squeezed and by −4 meV when stretched, so dE/d ln V is −0.24 eV and dE/dP is 7.4 meV per GPa.", "The least direct gap changes by +2 meV when squeezed and by −2 meV when stretched, so its dE/d ln V is −0.11 eV and its dE/dP is 3.3 meV per GPa.", "The integral of the spin density's size, which is 0.68 μB per atom, changes by −0.34% when squeezed and by +0.30% when stretched, so d ln m/d ln V is 0.16.", "A slope of under 1 eV in the volume is within the method's error, so even its sign is unsure."]}, "run_times": {"this_property": ["r²SCAN+rVV10 relaxation in a fixed cell, 5 runs (10 atoms, 200 k-points, spin-polarised): from 11 s (1 step) to 23 s (5 steps) on 16 vCPUs (AMD EPYC), summing to 77 s.", "r²SCAN+rVV10 single point with band energies, 3 runs (10 atoms, 200 k-points, spin-polarised): from 9 s (bands at 37 k-points) to 13 s (bands at 38 k-points) on 16 vCPUs (AMD EPYC), summing to 33 s.", "Together these used 29 vCPU-minutes."]}}